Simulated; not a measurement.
{"formula": "MnF3", "space_group": "Pm-3m", "property": "relaxed structure and formation energy", "method": {"name": "r²SCAN+U (U = 1.7 eV on Mn)", "program": "dft", "known_error": "On oxides and halides with a U in our tests, it missed measured formation enthalpies by 0.03 eV per atom and volumes by 1% on average. Its competing phases and elements may have used any of our builds. Put on one zero, their energies agreed within 0.13 meV per atom in nine of ten, but about one magnetic run in fifty ended in another state."}, "notes": ["The hull is built from a list of measured and predicted phases of these elements, in the same method. Most of those were relaxed by a learned potential and then loosely by DFT, which in a few left the potential's cell as it was.", "The energies of the metals with a U, and of O₂, F₂ and Cl₂, each have a shift that is fitted to measured formation enthalpies.", "In our tests on fluorides of Cr and Co, the method favoured the metal's higher valence by about 0.2 eV per metal atom, which bears on the energy above the hull.", "The states at the Fermi level are averaged over about 0.1 eV.", "The formation energy is relative to Mn's fitted energy and F₂'s fitted energy.", "r²SCAN+U can choose the wrong magnetic order, or give one to a crystal that really has none."], "caution": "Some of these results are doubtful; see the notes after them.", "values": {"formation_energy_eV_per_atom": -2.751, "energy_above_hull_meV_per_atom": 23, "band_gap_eV": 0.0, "states_at_fermi_level_per_eV_per_atom": 0.13, "unenhanced_sommerfeld_coefficient_mJ_per_K2_per_mol_of_atoms": 0.3, "density_g_per_cm3": 3.29, "volume_Å3_per_atom": 14.13, "magnetic_order": "ferromagnetic", "kind_of_order_is_decided_in_this_method": false, "net_moment_μB_per_formula_unit": 4.0, "dimensions_of_bonding": 3, "is_polar": false, "nearest_neighbours_Å": {"Mn–F": 1.92}, "neighbours": {"Mn": "6 F at 1.92 Å [MnF₆ octahedron]", "F": "2 Mn at 1.92 Å (180° apart)"}, "shortest_distances_of_other_pairs_Å": {"Mn–Mn": 3.84}, "lowest_mixture_of_other_formulas": [{"formula": "Mn2F7", "space_group": "P2_1", "share_of_atoms": 0.562, "formation_energy_eV_per_atom": -2.565, "structure_is_from": "the Materials Project"}, {"formula": "Mn2F5", "space_group": "P-1", "share_of_atoms": 0.438, "formation_energy_eV_per_atom": -2.855, "structure_is_from": "our own calculations"}], "energy_above_that_mixture_meV_per_atom": -59}, "measured": ["Measured on MnF3 (triclinic, distorted rhombohedral, P-1): density 3.66 g/cm³ (powder, X-ray diffraction).", "Measured on MnF3 (C2/c): formation enthalpy -1071.1 kJ/mol (298 K).", "Measured on MnF3 (C2/c): formation enthalpy -1071 kJ/mol (298.15 K).", "Measured on MnF3 (C2/c): formation enthalpy -1071 kJ/mol, or -2.775 eV/atom (298.15 K).", "Measured on MnF3 (C2/c): volume 12.55 Å³/atom (diffraction)."], "structure": {"cell": {"a": 3.837}, "sites": [["Mn", "1a", 0, 0, 0], ["F", "3d", 0.5, 0, 0]], "relaxed_in": "r²SCAN+U (U = 1.7 eV on Mn)", "before_relaxation": {"source": "a calculated one from the Open Quantum Materials Database", "space_group": "P321", "cell": {"a": 4.64, "c": 6.922}, "sites": [["Mn", "1a", 0, 0, 0], ["Mn", "2d", "1/3", "2/3", 0.3369], ["F", "3f", 0.6588, 0, 0.5], ["F", "6g", 0.0069, 0.335, 0.1817]]}}, "notes_on_the_results": {"notes": ["DFT reaches this structure both by itself and after a learned potential has taken the relaxation's first steps. No distortion of lower symmetry was looked for, except any that an order of spins or orbitals brings, so the crystal may be unstable against one.", "The crystal's relaxation began in space group P321 with 12 atoms in the primitive cell, and ended within 0.03 Å of the higher symmetry of space group Pm-3m.", "Through its 6 F, Mn shares corners with 6 Mn (Mn–F–Mn 180°).", "The crystal lies 23 meV per atom above another structure of this formula, a measured one (COD 2310706) in space group C2/c. That structure has a formation energy of −2.774 eV per atom and 12.6 Å³ per atom, and is listed with 8 atoms in its primitive cell. On its own mesh of k-points, that structure's gap is 0.8 eV in r²SCAN+U (a full calculation may find another magnetic order, and a gap that differs by about 1 eV).", "The Mn ions lie on a symmetry axis and, by a rough count from the net moment, may have their d level partly filled, and no run started from a Jahn–Teller distortion that alternates from ion to ion. So r²SCAN+U could have missed a gap that needs such a distortion, or an order of the orbitals or charges.", "Occupations of the d shells' natural orbitals, out of 1 for each spin, with U = 1.7 eV on Mn: Mn, majority 0.99 × 3, 0.70 × 2 and minority 0.14 × 2, 0.06 × 3.", "The electrons with a U may settle in several states, and this is the lowest that a search found in this cell.", "The crystal comes out as a metal with its U, which suits insulators: a U favours moments, and an order of charges or orbitals that would open a gap can be missed."]}, "run_times": {"relaxation_and_ground_state": ["The learned potential PET-OMat, first guess at the structure, which DFT may not use (12 atoms): 9 s on 4 vCPUs (Intel Xeon).", "r²SCAN+U single point, 22 runs (spin-polarised): from 12 s (12 atoms, 36 k-points, light settings) to 82 s (12 atoms, 100 k-points) on 4 vCPUs (Intel Xeon), summing to 13 min.", "r²SCAN+U single point, 10 runs (spin-polarised): from 14 s (24 atoms, 36 k-points) to 3.6 min (48 atoms, 80 k-points) on 16 vCPUs, summing to 8.7 min.", "r²SCAN+U search for the lowest filling of the orbitals, 4 runs (spin-polarised, light settings): from 14 s (12 atoms, 18 k-points) to 2.9 min (12 atoms, 36 k-points) on 4 vCPUs (Intel Xeon), summing to 6.0 min.", "r²SCAN+U relaxation, 7 runs (spin-polarised): from 13 s (12 atoms, 100 k-points, 2 steps) to 9.6 min (48 atoms, 80 k-points, 34 steps) on 16 vCPUs, summing to 14 min.", "r²SCAN+U single point, 3 runs (12 atoms, spin-polarised, light settings): from 54 s (144 k-points) to 84 s (240 k-points) on 4 vCPUs (Intel Xeon), summing to 3.4 min.", "r²SCAN+U single point, 4 runs (24 atoms, spin-polarised, light settings): from 22 s (72 k-points) to 28 s (144 k-points) on 16 vCPUs (Intel Xeon), summing to 98 s.", "r²SCAN+U single point with band energies (4 atoms, 3,456 k-points, bands at 371 k-points, spin-polarised): 13 s on 16 vCPUs (Intel Xeon).", "r²SCAN+U single point with band energies (4 atoms, 3,456 k-points, bands at 21 k-points, spin-polarised): 27 s on 4 vCPUs (Intel Xeon).", "Together these used 8.2 vCPU-hours."]}}